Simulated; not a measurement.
{"material": "amorphous SiO₂/largely crystalline HfO₂ with an oxide layer of U, at 3.6×10¹⁴ cations/cm²", "family": "thinner and thicker dipole layers between amorphous silica and largely crystalline hafnia", "design": {"dopant": "U", "codopant": null, "share": 50, "cations": 4}, "added_cations_1e14_per_cm2": {"U": 3.63}, "method": "Learned potentials made this structure. NEP89 quenched the two films, and PET-MAD relaxed them, and then, with every mass set to 25 u, melted the middle of the stack at 5000 K, held it at 3200 K for 4.5 ps, cooled it to 1400 K in 9 ps and then to 100 K, and relaxed it. r²SCAN at 500 eV (PAW, Γ point, dipole correction) then relaxed it for up to 12 steps, towards 0.12 eV/Å. Atoms tagged 0 stayed where the potentials put them, and those tagged 2 moved as one body. The undoped stacks' and crystalline oxides' values were calculated beforehand in the DFT code, with the same PAW files. A threshold shift is the vacuum step of a blank, which is the same stack with a layer of HfO₂, less this stack's. The blank's layer has as many cations as this one. What HSE06 adds to the blank is taken from a blank with eight. No cell was tested for whether bonds still join the silica to the hafnia.", "check_against_measurements": "At this dose the method failed its check. With La, Al and Y, mean shifts from the blank were 0.165 V off, where predicting no shift gives 0.166, though the three came out in the measured order. From the stack with no layer, which wasn't the check's zero, they were 0.05 V off. The measured values were interpolated or scaled from other doses, and the other elements and quantities are unchecked at this one. No measured shift was compared for U.", "limits": "There is no silicon channel, gate metal or fixed charge, and the layer was put at the interface by hand. The potentials have no explicit long-range electrostatics. PET-MAD's energies favour large dipoles more than r²SCAN's do, so it probably exaggerates differences between layers. The slab's free faces can set its gap. The melt's height is fixed by an assumed volume for each oxide, which the added thickness mostly repeats.", "note": "This is one small glass. Its step scatters from glass to glass by 0.6 to 1.2 V, depending on the layer, so only the mean of many is a prediction. A state's shares are as the DFT code divides it among the atoms, and another division would give other shares.", "zero_of_the_shifts": "The blank only adds HfO₂ to HfO₂, which should shift nothing, yet its vacuum step lies 0.21 ± 0.05 V from that of the stack with no layer, for an unknown cause. So the zero of these shifts is unsure by about that much, and those from the blank were mostly more negative than the measured ones.", "threshold_shift_of_all_cells_V": {"mean": -0.295, "standard_error": 0.068, "cells": 122, "mean_from_the_stack_with_no_layer": -0.094}, "r2SCAN": {"vacuum_step_hafnia_less_silica_eV": -0.58, "slab_gap_eV": 1.575, "highest_filled_state_shares": {"O": 0.95, "Si": 0.0, "Hf": 0.05, "U": 0.0}, "lowest_empty_state_shares": {"O": 0.12, "Si": 0.0, "Hf": 0.01, "U": 0.87}, "threshold_shift_V": -0.795, "largest_force_left_eV_per_angstrom": 0.085, "dopants": {"U": {"effective_coordination_number": 5.11, "oxygen_bond_angstrom": 2.048, "share_of_its_oxygens_on_Si": 0.19, "share_of_its_oxygens_on_Hf": 0.76}}, "Si_O_Si_bridges": 43, "oxygens_on_one_Si": 10, "O_O_bonds": 0}, "structure_from_the_learned_potentials": {"cell_angstrom": [10.5, 10.5, 28.0], "elements": "O O O O Si O O Si O O O Si O O Si O O Si O O O O O O O O O O Si O Si O Si O O Si O Si O O O O Si O Si O O Si O O Si Si Si O O Si O O O O O Si Si O Si Si O Si Si Si O O O O O O O O O O Hf Hf Hf Hf Hf O Hf O O Hf Hf O O O O O O O O Hf O O O Hf Hf O Hf O O Hf Hf O Hf O O Hf O O O O O O Hf O O Hf Hf Hf O O Hf Hf Hf O Hf O O O O O O O O O U U O O O O U O U O O O O O O O", "tags": "0100001010110000100011001011011001110111011010101010100011111110001101102121212122212111221212222211221212211112222121111221121121112222111112211111111111111111", "positions_angstrom": [[1.927, 1.31, 7.505], [2.033, 2.571, 16.174], [3.949, 4.829, 5.734], [0.362, 1.265, 5.384], [1.901, 1.433, 5.872], [4.692, 8.739, 5.25], [2.542, 9.297, 12.477], [2.369, 4.428, 5.864], [10.334, 4.184, 11.535], [0.579, 6.617, 7.308], [8.308, 8.47, 12.608], [7.246, 7.173, 12.597], [9.398, 4.539, 7.085], [5.057, 4.369, 7.935], [8.849, 8.543, 5.93], [2.846, 0.21, 5.358], [10.211, 9.942, 12.105], [0.757, 1.27, 8.622], [10.086, 7.746, 5.208], [2.122, 8.178, 5.729], [9.753, 7.492, 19.154], [6.207, 7.419, 11.389], [7.41, 8.107, 5.297], [7.438, 3.297, 8.31], [5.277, 2.584, 9.817], [5.612, 6.641, 6.544], [4.996, 7.753, 9.208], [0.357, 7.596, 12.607], [5.364, 5.053, 6.504], [2.467, 4.099, 11.383], [3.485, 0.093, 12.928], [6.166, 9.104, 7.368], [8.04, 3.655, 6.833], [2.726, 1.242, 13.736], [9.968, 5.808, 9.136], [9.082, 7.24, 8.904], [9.86, 1.13, 7.817], [10.482, 0.748, 11.223], [4.008, 0.788, 11.527], [0.886, 2.757, 9.466], [2.357, 2.89, 5.31], [6.57, 1.164, 11.469], [6.13, 6.783, 9.91], [6.804, 4.389, 6.023], [1.095, 3.288, 11.012], [1.598, 4.3, 7.32], [1.393, 4.344, 13.675], [5.981, 8.136, 6.06], [8.057, 1.077, 13.528], [1.528, 5.65, 5.109], [5.249, 1.132, 10.559], [9.491, 1.085, 6.23], [6.03, 3.82, 9.09], [8.904, 10.156, 5.778], [3.611, 9.394, 7.556], [0.962, 7.053, 5.791], [8.772, 0.055, 16.84], [9.585, 8.154, 10.187], [7.532, 6.889, 9.127], [0.708, 0.234, 9.853], [6.0, 5.144, 10.065], [7.871, 1.852, 12.106], [1.921, 7.927, 13.126], [8.875, 8.168, 7.504], [4.966, 9.235, 8.447], [0.256, 5.11, 7.823], [2.587, 6.577, 12.482], [2.626, 4.985, 12.805], [3.306, 9.262, 5.956], [9.734, 8.405, 11.775], [5.246, 10.475, 9.419], [8.444, 2.309, 6.01], [2.674, 6.141, 22.829], [2.831, 7.503, 18.366], [2.67, 0.891, 22.832], [7.203, 9.327, 14.914], [6.172, 8.581, 22.887], [9.757, 4.938, 19.141], [4.419, 0.931, 20.877], [6.225, 4.459, 15.45], [9.673, 4.77, 21.357], [4.422, 2.184, 22.461], [0.923, 7.433, 22.459], [9.679, 3.834, 17.164], [7.921, 7.434, 22.459], [7.922, 3.392, 12.521], [0.884, 6.215, 18.738], [6.052, 7.49, 18.936], [7.921, 0.934, 20.876], [0.922, 2.183, 22.46], [1.014, 0.844, 18.755], [2.673, 8.581, 22.891], [9.957, 3.357, 15.086], [0.924, 3.655, 21.071], [0.918, 0.932, 20.875], [2.673, 3.332, 22.889], [9.671, 6.138, 22.829], [7.919, 6.183, 20.874], [0.719, 7.4, 17.091], [1.271, 2.352, 14.462], [6.17, 6.14, 22.829], [9.672, 3.329, 22.882], [1.063, 10.002, 17.232], [2.675, 10.02, 21.362], [2.399, 8.538, 16.662], [6.172, 0.891, 22.832], [6.172, 4.77, 21.358], [8.328, 6.054, 12.143], [4.542, 7.752, 15.955], [7.883, 6.623, 18.762], [2.794, 3.719, 17.58], [7.922, 8.906, 21.071], [6.172, 10.02, 21.362], [9.673, 8.578, 22.882], [6.173, 3.332, 22.886], [9.785, 8.773, 17.548], [4.42, 6.181, 20.872], [4.584, 2.606, 17.389], [6.096, 10.303, 19.27], [4.331, 5.229, 17.054], [6.06, 4.942, 19.156], [4.422, 3.654, 21.072], [4.422, 7.432, 22.459], [10.126, 2.224, 18.212], [1.016, 4.751, 17.254], [7.923, 2.184, 22.46], [5.011, 5.96, 15.001], [4.457, 6.452, 18.81], [4.422, 8.904, 21.072], [2.693, 5.024, 19.246], [5.366, 9.603, 15.67], [4.348, 0.775, 18.566], [9.674, 10.019, 21.36], [0.926, 8.906, 21.073], [2.673, 4.769, 21.359], [7.922, 3.656, 21.07], [7.981, 5.106, 17.347], [3.79, 10.106, 16.945], [0.108, 0.696, 14.516], [9.84, 8.664, 15.361], [3.94, 4.872, 13.739], [9.672, 0.887, 22.832], [0.921, 6.18, 20.875], [2.739, 10.232, 19.309], [7.735, 0.869, 18.334], [8.959, 10.115, 14.563], [2.592, 2.166, 18.813], [2.109, 8.023, 14.716], [9.058, 1.478, 11.027], [6.368, 6.87, 13.897], [9.458, 4.727, 13.333], [8.003, 7.985, 17.354], [6.282, 3.8, 17.346], [4.664, 10.066, 13.908], [9.68, 10.224, 19.2], [0.947, 1.891, 11.91], [6.56, 2.351, 18.979], [6.17, 0.547, 16.946], [7.923, 2.605, 16.911], [9.052, 5.78, 14.728]]}, "structure_after_r2SCAN": {"cell_angstrom": [10.5, 10.5, 28.0], "elements": "O O O O Si O O Si O O O Si O O Si O O Si O O O O O O O O O O Si O Si O Si O O Si O Si O O O O Si O Si O O Si O O Si Si Si O O Si O O O O O Si Si O Si Si O Si Si Si O O O O O O O O O O Hf Hf Hf Hf Hf O Hf O O Hf Hf O O O O O O O O Hf O O O Hf Hf O Hf O O Hf Hf O Hf O O Hf O O O O O O Hf O O Hf Hf Hf O O Hf Hf Hf O Hf O O O O O O O O O U U O O O O U O U O O O O O O O", "tags": "0100001010110000100011001011011001110111011010101010100011111110001101102121212122212111221212222211221212211112222121111221121121112222111112211111111111111111", "positions_angstrom": [[1.927, 1.31, 7.505], [2.074, 1.941, 16.131], [3.949, 4.829, 5.734], [0.362, 1.265, 5.384], [1.901, 1.433, 5.872], [4.692, 8.739, 5.25], [2.827, 8.907, 12.278], [2.369, 4.428, 5.864], [10.518, 4.033, 11.561], [0.579, 6.617, 7.308], [8.603, 8.082, 12.596], [7.448, 6.857, 12.53], [9.398, 4.539, 7.085], [5.057, 4.369, 7.935], [8.849, 8.543, 5.93], [2.846, 0.21, 5.358], [10.49, 9.652, 12.076], [0.757, 1.27, 8.622], [10.086, 7.746, 5.208], [2.122, 8.178, 5.729], [10.13, 6.811, 18.983], [6.438, 7.35, 11.372], [7.41, 8.107, 5.297], [7.438, 3.297, 8.31], [5.272, 2.579, 9.831], [5.612, 6.641, 6.544], [5.048, 7.778, 9.262], [0.647, 7.265, 12.383], [5.364, 5.053, 6.504], [2.653, 3.774, 11.329], [3.682, -0.277, 12.819], [6.166, 9.104, 7.368], [8.04, 3.655, 6.833], [2.821, 0.735, 13.701], [9.993, 5.758, 9.142], [9.106, 7.184, 8.853], [9.86, 1.13, 7.817], [10.621, 0.494, 11.206], [4.118, 0.622, 11.512], [0.911, 2.682, 9.477], [2.357, 2.89, 5.31], [6.642, 1.139, 11.389], [6.187, 6.761, 9.892], [6.804, 4.389, 6.023], [1.208, 3.093, 11.029], [1.598, 4.3, 7.32], [1.663, 3.959, 13.673], [5.981, 8.136, 6.06], [7.98, 0.526, 13.48], [1.528, 5.65, 5.109], [5.302, 1.105, 10.529], [9.491, 1.085, 6.23], [6.027, 3.807, 9.091], [8.904, 10.156, 5.778], [3.611, 9.394, 7.556], [0.962, 7.053, 5.791], [9.063, -0.567, 16.752], [9.658, 8.071, 10.123], [7.557, 6.803, 9.046], [0.792, 0.133, 9.77], [5.998, 5.131, 10.066], [7.98, 1.492, 12.173], [2.189, 7.57, 12.971], [8.875, 8.168, 7.504], [4.966, 9.235, 8.447], [0.256, 5.11, 7.823], [2.874, 6.183, 12.453], [2.866, 4.591, 12.762], [3.306, 9.262, 5.956], [9.983, 8.142, 11.695], [5.286, 10.51, 9.341], [8.444, 2.309, 6.01], [3.017, 5.362, 22.667], [3.133, 6.801, 18.245], [3.013, 0.113, 22.67], [7.443, 8.698, 14.885], [6.515, 7.802, 22.726], [10.056, 4.271, 18.979], [4.762, 0.153, 20.716], [6.561, 3.889, 15.266], [10.016, 3.991, 21.196], [4.765, 1.406, 22.3], [1.266, 6.655, 22.298], [10.031, 3.189, 17.171], [8.264, 6.655, 22.298], [8.227, 2.979, 12.715], [1.278, 5.605, 18.577], [6.407, 6.713, 18.791], [8.264, 0.155, 20.715], [1.265, 1.405, 22.299], [1.352, 0.156, 18.623], [3.016, 7.803, 22.73], [10.128, 3.073, 15.005], [1.267, 2.876, 20.91], [1.261, 0.154, 20.714], [3.015, 2.554, 22.728], [10.014, 5.359, 22.668], [8.262, 5.405, 20.713], [1.058, 6.767, 16.886], [1.424, 1.938, 14.357], [6.513, 5.362, 22.668], [10.015, 2.551, 22.721], [1.366, 9.369, 17.073], [3.017, 9.241, 21.201], [2.711, 7.937, 16.536], [6.515, 0.113, 22.67], [6.515, 3.992, 21.197], [8.423, 5.65, 12.1], [4.741, 7.17, 15.798], [8.264, 5.93, 18.62], [3.103, 3.035, 17.414], [8.265, 8.128, 20.91], [6.515, 9.242, 21.2], [10.016, 7.799, 22.721], [6.516, 2.553, 22.725], [10.11, 8.115, 17.371], [4.763, 5.403, 20.711], [4.855, 1.957, 16.986], [6.444, 9.483, 19.097], [4.67, 4.587, 16.88], [6.34, 4.15, 18.981], [4.765, 2.876, 20.91], [4.765, 6.654, 22.298], [10.514, 1.579, 18.173], [1.352, 4.156, 17.145], [8.265, 1.406, 22.298], [5.313, 5.392, 14.883], [4.77, 5.746, 18.689], [4.765, 8.126, 20.911], [3.059, 4.294, 19.077], [5.562, 9.026, 15.455], [4.68, 0.157, 18.428], [10.017, 9.241, 21.198], [1.269, 8.127, 20.911], [3.015, 3.991, 21.198], [8.264, 2.878, 20.909], [8.252, 4.418, 17.204], [4.079, 9.536, 16.77], [0.099, 0.447, 14.424], [10.147, 8.241, 15.159], [4.224, 4.377, 13.615], [10.015, 0.109, 22.671], [1.264, 5.402, 20.713], [3.093, 9.526, 19.136], [7.963, 0.148, 18.244], [9.107, 9.657, 14.49], [2.999, 1.478, 18.649], [2.343, 7.713, 14.556], [9.148, 1.11, 11.088], [6.533, 6.464, 13.782], [9.608, 4.446, 13.391], [8.35, 7.295, 17.209], [6.553, 3.142, 17.149], [4.907, 9.676, 13.734], [10.022, 9.502, 19.042], [1.05, 1.668, 11.894], [6.546, 1.532, 18.802], [6.468, -0.144, 16.802], [8.254, 1.938, 16.963], [9.208, 5.603, 14.694]]}, "run_times": ["melt and quench of 2 cells with the learned potential PET-MAD, 64 runs (160 atoms): 1,976 to 4,891 s each on 4 vCPUs (AMD EPYC, Intel Xeon).", "r²SCAN relaxation, 128 runs (160 atoms): 357 to 4,882 s each on 16 vCPUs (AMD EPYC, Intel Xeon).", "HSE06 single point, 4 runs (160 atoms): 571 to 777 s each on 16 vCPUs (AMD EPYC)."]}